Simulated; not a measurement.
{"conductor": "MoSi2 (C11b)", "space_group": "I4/mmm (139)", "shape": "a free-standing (101) film with both faces ending in Si that, as cut, lies 0.99 Å above the next layer, of Mo", "atoms_in_the_bare_cut's_repeat": "Mo6Si12", "nominal_thickness_nm_at_r²SCAN's_lattice": 1.78, "series": ["The (101) films of MoSi2 (C11b) with both faces ending in Si that, as cut, lies 0.99 Å above the next layer, of Mo", "Conductors' bare films of about 1.8 nm in thickness"], "about": "The ballistic conductance counts the channels that are open along the current, with the atoms at rest. It's the most that this perfect periodic structure could pass, with ideal contacts, and isn't a resistivity: a real line conducts far less once it's longer than a mean free path, and roughness can scatter its surface's states most.", "method": "Plane-wave PAW DFT in VASP, in r²SCAN, PBEsol, RPBE and PBEsol+SOC, at 450 eV, with the datasets Si and Mo_pv, about 15 Å of vacuum and no dipole correction. The structure is r²SCAN's, and in PBEsol and RPBE it's scaled evenly to that method's own bulk volume, without being relaxed again. PBEsol+SOC adds spin–orbit coupling to PBEsol's converged potential, without further self-consistency. The self-consistent run, which gives the work function, has a Gaussian smearing of 0.06 eV, and k-points that span 60 Å or more. In its fixed potential we took the bands and their slopes at 762 k-points in r²SCAN, on a mesh that is 2 times as fine near the Fermi level. Our own script then continued each level linearly across its cell of that mesh, found the chemical potential at 300 K, and averaged the number of open channels over the electrons' energies. The bulk's values are calculated likewise, along the same direction. The nominal thickness is that of a layer that holds the conductor's atoms at the bulk's mean volume for an atom. The excess energy is at 0 K, over as much of the bulk crystal as its atoms make. 1 fΩ m² is 10⁻¹⁵ Ω m², and one quantum is 77.5 µS.", "structure_found_by": "It's a flat cut through the crystal. It keeps r²SCAN's bulk lattice along its plane, in the shortest repeat. PBEsol relaxed all its atoms, both as cut and from a shaken start with no symmetry. The shaken one ended no lower, to within 7 meV, so r²SCAN then relaxed the other. Longer repeats and other packings weren't searched, so it needn't be the lowest form, and a real film might reconstruct or break up. r²SCAN's relaxation has 0.1 eV of smearing, and k-points that span 40 Å or more. With those it also tried a start with parallel moments and one with mixed signs. No moment of 0.1 μB stayed that lowers the cell by 3 meV, so the final runs start with no spin.", "tests": "Our sums gave free electrons' exact conductance within 1% in one, two and three dimensions, but they can miscount at a node or a small gap, usually upwards, unless the mesh there is very fine. Several metals' bulk conductances are within about 1% of those that a second code, our DFT code, gave by another method, and CoSi's and CuAl2's within 3%. A finer mesh moved most tested bulks' by at most about 1%. In seven films, of Cu, Ru, Mo, NiAl, MoP, CoSi and NbAs, a cutoff of 600 eV, 5 Å more vacuum, denser k-points or a finer mesh for the bands moved r²SCAN's conductance by at most 1.1%, its excess energy by 0.4% and its work function by 0.03 eV (0.7%). ", "lab_check": "The conductance hasn't been checked against measurements. The work functions missed our check, on 24 clean faces of ten elements, in films of 1.5 nm or more, against Derry, Kern and Worth's recommended values (as arXiv:1902.07811 quotes them). On average r²SCAN's were 0.28 eV (5.9%) off, PBEsol's 0.20 eV (4.2%) and RPBE's 0.41 eV (8.7%), mostly too low, where our mark was 5%. Their changes between faces were 38 to 43% off, against a mark of 35%, though about 89% had the right sign.", "results": {"r²SCAN": {"ballistic_conductance_along": {"[010]": {"in_quanta_of_2e2_over_h_per_nm_of_width": 8.05, "per_area_of_the_cross_section_per_fOhm_m2": 0.351, "the_bulk's_per_fOhm_m2": 0.108, "over_the_bulk's": 3.24, "quanta_with_the_chemical_potential_shifted_by_eV": {"-0.2": 9.74, "-0.1": 8.34, "+0.1": 7.74, "+0.2": 6.72}, "conductivity_over_the_bulk's_if_all_states_had_one_lifetime": 2.25}, "[1-1-1]": {"in_quanta_of_2e2_over_h_per_nm_of_width": 6.93, "per_area_of_the_cross_section_per_fOhm_m2": 0.302, "the_bulk's_per_fOhm_m2": 0.135, "over_the_bulk's": 2.23, "quanta_with_the_chemical_potential_shifted_by_eV": {"-0.2": 7.49, "-0.1": 6.75, "+0.1": 6.71, "+0.2": 5.74}, "conductivity_over_the_bulk's_if_all_states_had_one_lifetime": 1.26}}, "density_of_states_at_the_chemical_potential_per_eV_and_atom_of_the_conductor": 0.285, "the_bulk's_density_of_states": 0.0679, "work_function_eV": 5.07, "excess_energy_eV_per_atom": 0.219, "excess_energy_per_nominal_surface_J_m2": 2.33}, "PBEsol": {"lengths_scaled_by": 0.9975, "ballistic_conductance_along": {"[010]": {"in_quanta_of_2e2_over_h_per_nm_of_width": 8.19, "per_area_of_the_cross_section_per_fOhm_m2": 0.358, "the_bulk's_per_fOhm_m2": 0.118, "over_the_bulk's": 3.04, "quanta_with_the_chemical_potential_shifted_by_eV": {"-0.2": 10.2, "-0.1": 9.02, "+0.1": 7.68, "+0.2": 6.6}, "conductivity_over_the_bulk's_if_all_states_had_one_lifetime": 2.07}, "[1-1-1]": {"in_quanta_of_2e2_over_h_per_nm_of_width": 7.08, "per_area_of_the_cross_section_per_fOhm_m2": 0.309, "the_bulk's_per_fOhm_m2": 0.156, "over_the_bulk's": 1.99, "quanta_with_the_chemical_potential_shifted_by_eV": {"-0.2": 7.86, "-0.1": 7.24, "+0.1": 6.6, "+0.2": 5.52}, "conductivity_over_the_bulk's_if_all_states_had_one_lifetime": 1.09}}, "density_of_states_at_the_chemical_potential_per_eV_and_atom_of_the_conductor": 0.312, "the_bulk's_density_of_states": 0.0801, "work_function_eV": 5.04, "excess_energy_eV_per_atom": 0.235, "excess_energy_per_nominal_surface_J_m2": 2.51}, "RPBE": {"lengths_scaled_by": 1.0085, "ballistic_conductance_along": {"[010]": {"in_quanta_of_2e2_over_h_per_nm_of_width": 7.98, "per_area_of_the_cross_section_per_fOhm_m2": 0.345, "the_bulk's_per_fOhm_m2": 0.112, "over_the_bulk's": 3.09, "quanta_with_the_chemical_potential_shifted_by_eV": {"-0.2": 10.2, "-0.1": 8.91, "+0.1": 7.51, "+0.2": 6.42}, "conductivity_over_the_bulk's_if_all_states_had_one_lifetime": 2.1}, "[1-1-1]": {"in_quanta_of_2e2_over_h_per_nm_of_width": 6.98, "per_area_of_the_cross_section_per_fOhm_m2": 0.301, "the_bulk's_per_fOhm_m2": 0.145, "over_the_bulk's": 2.07, "quanta_with_the_chemical_potential_shifted_by_eV": {"-0.2": 7.86, "-0.1": 7.17, "+0.1": 6.52, "+0.2": 5.38}, "conductivity_over_the_bulk's_if_all_states_had_one_lifetime": 1.15}}, "density_of_states_at_the_chemical_potential_per_eV_and_atom_of_the_conductor": 0.324, "the_bulk's_density_of_states": 0.0802, "work_function_eV": 4.89, "excess_energy_eV_per_atom": 0.194, "excess_energy_per_nominal_surface_J_m2": 2.04}, "PBEsol+SOC": {"lengths_scaled_by": 0.9975, "ballistic_conductance_along": {"[010]": {"in_quanta_of_2e2_over_h_per_nm_of_width": 8.13, "per_area_of_the_cross_section_per_fOhm_m2": 0.355, "the_bulk's_per_fOhm_m2": 0.117, "over_the_bulk's": 3.03, "quanta_with_the_chemical_potential_shifted_by_eV": {"-0.2": 10.2, "-0.1": 9.01, "+0.1": 7.65, "+0.2": 6.6}, "conductivity_over_the_bulk's_if_all_states_had_one_lifetime": 2.07}, "[1-1-1]": {"in_quanta_of_2e2_over_h_per_nm_of_width": 7.0, "per_area_of_the_cross_section_per_fOhm_m2": 0.306, "the_bulk's_per_fOhm_m2": 0.155, "over_the_bulk's": 1.97, "quanta_with_the_chemical_potential_shifted_by_eV": {"-0.2": 7.68, "-0.1": 7.17, "+0.1": 6.6, "+0.2": 5.51}, "conductivity_over_the_bulk's_if_all_states_had_one_lifetime": 1.09}}, "density_of_states_at_the_chemical_potential_per_eV_and_atom_of_the_conductor": 0.309, "the_bulk's_density_of_states": 0.08}}, "agreement_on_the_conductance_per_area": {"[010]": {"range_across_methods_as_percent_of_their_mean": 4, "it_is": "above the bulk's in every method"}, "[1-1-1]": {"range_across_methods_as_percent_of_their_mean": 3, "it_is": "above the bulk's in every method"}}, "inside_the_film": {"about": "In r²SCAN. The shares of the conductance along [010] weigh each state by its projections on the atoms' spheres, which favour d orbitals.", "layers": 18, "spacings_of_the_top_layers_in_the_bulk_and_here_A": [[0.994, 0.894], [0.994, 0.899], [0.976, 0.981]], "percent_of_the_conductance_by_layer_from_the_top": [["Si", 4.5], ["Mo", 25.7], ["Si", 1.1], ["Si", 1.1], ["Mo", 11.2], ["Si", 0.6], ["Si", 0.4], ["Mo", 5.0], ["Si", 0.4], ["Si", 0.4], ["Mo", 5.0], ["Si", 0.4], ["Si", 0.6], ["Mo", 11.2], ["Si", 1.1], ["Si", 1.1], ["Mo", 25.7], ["Si", 4.5]]}, "structure_in_r²SCAN": {"repeat_A": [[3.2033, 0.0, 0.0], [1.6017, 4.2253, 0.0]], "currents'_directions": {"[010]": [1.0, 0.0, 0.0], "[1-1-1]": [0.354, 0.935, 0.0]}, "atoms_A": [["Si", 3.203, 3.539, 7.67], ["Mo", 3.203, 6.0, 8.563], ["Si", 1.602, 4.235, 9.462], ["Si", 0.0, 2.411, 10.444], ["Mo", 3.203, 4.833, 11.476], ["Si", 1.602, 3.033, 12.443], ["Si", 1.602, 5.432, 13.422], ["Mo", 3.203, 3.634, 14.422], ["Si", 3.203, 6.062, 15.411], ["Si", 1.602, 4.235, 16.389], ["Mo", 0.0, 2.437, 17.378], ["Si", 3.203, 4.865, 18.378], ["Si", 1.602, 3.039, 19.357], ["Mo", 1.602, 5.463, 20.324], ["Si", 3.203, 3.66, 21.356], ["Si", 3.203, 6.062, 22.338], ["Mo", 1.602, 4.296, 23.237], ["Si", 0.0, 2.533, 24.13]]}, "run_times": ["r²SCAN relaxation of a bulk crystal, in VASP, 2 runs (3 atoms): 66 to 120 s each on 16 vCPUs (AMD EPYC).", "r²SCAN bands of a bulk crystal, in VASP (3 atoms): 1,870 s on 32 vCPUs (AMD EPYC).", "PBEsol relaxation of a bulk crystal, in VASP, 2 runs (3 atoms): 22 to 82 s each on 16 vCPUs (AMD EPYC).", "PBEsol bands of a bulk crystal, in VASP (3 atoms): 636 s on 32 vCPUs (AMD EPYC).", "RPBE relaxation of a bulk crystal, in VASP, 2 runs (3 atoms): 21 to 88 s each on 16 vCPUs (AMD EPYC).", "RPBE bands of a bulk crystal, in VASP (3 atoms): 575 s on 32 vCPUs (AMD EPYC).", "PBEsol bands with spin–orbit coupling of a bulk crystal, in VASP (3 atoms): 6,465 s on 32 vCPUs (AMD EPYC).", "PBEsol relaxation of a film, in VASP, 2 runs (18 atoms): 670 to 1,549 s each on 16 vCPUs (AMD EPYC).", "r²SCAN relaxation of a film, in VASP (18 atoms): 2,002 s on 16 vCPUs (AMD EPYC).", "r²SCAN single point of a film, in VASP, 2 runs (18 atoms): 1,428 to 2,245 s each on 16 vCPUs (AMD EPYC).", "r²SCAN bands of a film, in VASP (18 atoms): 17,067 s on 16 vCPUs (AMD EPYC).", "r²SCAN single point of a bulk crystal, in VASP (3 atoms): 421 s on 16 vCPUs (AMD EPYC).", "PBEsol bands of a film, in VASP (18 atoms): 4,305 s on 16 vCPUs (Intel Xeon).", "PBEsol single point of a bulk crystal, in VASP (3 atoms): 301 s on 16 vCPUs (AMD EPYC).", "RPBE bands of a film, in VASP (18 atoms): 4,358 s on 16 vCPUs (Intel Xeon).", "RPBE single point of a bulk crystal, in VASP (3 atoms): 312 s on 16 vCPUs (AMD EPYC).", "PBEsol bands with spin–orbit coupling of a film, in VASP (18 atoms): 20,415 s on 16 vCPUs (Intel Xeon)."]}